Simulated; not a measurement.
{"formula": "KAuZrTe2Se", "space_group": "P2_1/m", "property": "electric field gradients and quadrupole couplings", "method": {"name": "r²SCAN+rVV10", "program": "dft", "known_error": "These runs use's own PAW data, which differ from the ground state's."}, "notes": ["The gradients are for atoms at rest. Vzz is the tensor's principal value of largest size. A coupling is the size of eQVzz/h, for the isotope's tabulated quadrupole moment Q (Stone, IAEA, INDC(NDS)-0833, 2021). A site's number counts its element's sites in the structure's order.", "Spin–orbit coupling is left out, which can move the gradients at and beside Au and Te. In our tests it moved some heavy elements' by next to nothing, and Bi's in Bi₂Se₃ by over half.", "The remaining notes are on the crystal's structure and ground state.", "The ground state's two gaps alone don't show whether spin–orbit coupling has inverted the bands.", "Without spin–orbit coupling, a narrow gap in r²SCAN+rVV10 of a compound of Sb, Te, Hg or Tl can be too wide as well as too narrow."], "caution": "Some of these results are doubtful; see the notes after them.", "structure": {"cell": {"a": 8.508, "b": 4.088, "c": 10.648, "beta": 110.94}, "sites": [["K", "2e", 0.2226, 0.25, 0.271], ["Au", "2e", 0.0854, 0.25, 0.6002], ["Zr", "2e", 0.7009, 0.25, 0.1776], ["Te", "2e", 0.5686, 0.25, 0.8764], ["Te", "2e", 0.7172, 0.25, 0.4492], ["Se", "2e", 0.1025, 0.25, 0.8476]], "relaxed_in": "r²SCAN+rVV10", "starting_structure": "a calculated one from the Open Quantum Materials Database"}, "values": {"sites": {"K": {"Vzz_1e21_V_per_m2": 0.74, "asymmetry": 0.55, "isotope": "39K", "quadrupole_coupling_size_MHz": 1.07, "highest_NQR_line_MHz": 0.563}, "Au": {"Vzz_1e21_V_per_m2": 4.39, "asymmetry": 0.02, "Vzz_axis": "at 67° to its shortest bond (to Se)", "isotope": "197Au", "quadrupole_coupling_size_MHz": 58.0, "highest_NQR_line_MHz": 29.0}, "Zr": {"Vzz_1e21_V_per_m2": -4.06, "asymmetry": 0.73, "isotope": "91Zr", "quadrupole_coupling_size_MHz": 17.3, "highest_NQR_line_MHz": 4.78}, "Te1": {"Vzz_1e21_V_per_m2": -8.18, "asymmetry": 0.5}, "Te2": {"Vzz_1e21_V_per_m2": 29.0, "asymmetry": 0.9}, "Se": {"Vzz_1e21_V_per_m2": 20.2, "asymmetry": 0.18}}}, "ground_state": {"method": "r²SCAN+rVV10", "program": "dft", "energy_above_hull_meV_per_atom": 24, "magnetic_order": "none"}, "notes_on_the_results": {"notes": ["By Löwdin's projections in the DFT code, Au's d orbitals hold 9.72 electrons, and dxy + dx²−y² − (dxz + dyz)/2 − dz² is −0.02, with z along the axis of Vzz. These counts move charge from anions to cations, so they compare only between sites with like neighbours, and to about 0.03 electron. A positive imbalance makes Vzz more positive, but uneven p orbitals, which aren't counted, often outweigh it.", "The gradient at Au is less sure than the known error says. Those of linear gold(I) were 11 to 38% too small, and those of square-planar gold(III) up to 1.9 mm/s off, most of all where the measured one is near zero.", "Where the asymmetry is near 1, Vzz's sign and axis say little."]}, "run_times": {"this_property": ["r²SCAN+rVV10 single point with electric field gradients (12 atoms, 120 k-points): 35 s on 4 vCPUs (Intel Xeon).", "r²SCAN+rVV10 single point (12 atoms, 120 k-points): 8 s on 16 vCPUs (AMD EPYC).", "Together these used 4.5 vCPU-minutes."]}}